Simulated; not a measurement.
{"formula": "Zr4GeTe5", "space_group": "C2/m", "property": "band gap", "method": {"name": "HSE06, without phonons or spin–orbit coupling, but for the values that name the coupling", "program": "dft", "known_error": "In our tests HSE06 closed several narrow gaps, of up to 0.3 eV, and an optical one of 0.75 eV. A zero can also be false where the real crystal has a lower symmetry."}, "notes": ["The calculation keeps the crystal's symmetry, so it could miss a gap that needs orbitals or charges to order, or atoms to pair."], "structure": {"cell": {"a": 17.497, "b": 3.933, "c": 8.132, "beta": 101.98}, "sites": [["Zr", "4i", 0.157, 0, 0.0727], ["Zr", "4i", 0.5004, 0, 0.228], ["Ge", "2a", 0, 0, 0], ["Te", "2c", 0, 0, 0.5], ["Te", "4i", 0.33, 0, 0.1872], ["Te", "4i", 0.3329, 0, 0.6638]], "relaxed_in": "r²SCAN+rVV10", "starting_structure": "a calculated one from the Alexandria database"}, "values": {"band_gap_eV": 0.0, "band_gap_with_spin_orbit_eV": 0.0}, "ground_state": {"method": "r²SCAN+rVV10", "program": "dft", "energy_above_hull_meV_per_atom": 30, "band_gap_eV": 0.0, "band_gap_with_spin_orbit_eV": 0.0, "magnetic_order": "none"}, "notes_on_the_results": {"notes": ["When HSE06 is made self-consistent with spin–orbit coupling, there is still no gap."]}, "run_times": {"this_property": ["HSE06 single point with band energies (10 atoms, 64 k-points, bands at 10 k-points): 39 s on 16 vCPUs (AMD EPYC).", "r²SCAN+SOC single point with band energies (10 atoms, 108 k-points, with a search for the band edges over many further k-points): 71 s on 16 vCPUs (AMD EPYC).", "HSE06+SOC single point with band energies (10 atoms, 64 k-points, bands at 3 k-points): 3.0 min on 32 vCPUs (AMD EPYC).", "r²SCAN single point (10 atoms, 36 k-points): 8 s on 4 vCPUs (AMD EPYC).", "r²SCAN single point (10 atoms, 405 k-points): 11 s on 16 vCPUs (AMD EPYC).", "r²SCAN single point with band energies (10 atoms, 160 k-points, bands at 239 k-points): 20 s on 16 vCPUs (AMD EPYC).", "Together these used 2.2 vCPU-hours."]}}